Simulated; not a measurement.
{"formula": "Rb2SrI2Cl2", "space_group": "I4/mmm", "property": "electric field gradients and quadrupole couplings", "method": {"name": "r²SCAN+rVV10", "program": "dft", "known_error": "In our tests on 74 crystals, 83 quadrupole couplings of various elements lay typically 10% from the measured ones, and within 25% four times in five, though small ones can be far off."}, "notes": ["The gradients are for atoms at rest. Vzz is the tensor's principal value of largest size. A coupling is the size of eQVzz/h, for the isotope's tabulated quadrupole moment Q (Stone, IAEA, INDC(NDS)-0833, 2021).", "Spin–orbit coupling is left out, which can move the gradients at and beside I. In our tests it moved some heavy elements' by next to nothing, and Bi's in Bi₂Se₃ by over half.", "The remaining notes are on the crystal's structure and ground state.", "The gap of a halide in r²SCAN+rVV10 is typically 25 to 35% too narrow, by our tests.", "With spin–orbit coupling a gap in r²SCAN+rVV10 is usually too narrow, so it needn't be nearer the real one than the gap without."], "structure": {"cell": {"a": 5.556, "c": 18.566}, "sites": [["Rb", "4e", 0, 0, 0.3681], ["Sr", "2a", 0, 0, 0], ["I", "4e", 0, 0, 0.1735], ["Cl", "4c", 0, 0.5, 0]], "relaxed_in": "r²SCAN+rVV10", "starting_structure": "a calculated one from the Alexandria database"}, "values": {"sites": {"Rb": {"Vzz_1e21_V_per_m2": -0.56, "asymmetry": 0.0, "isotope": "87Rb", "quadrupole_coupling_size_MHz": 1.81, "highest_NQR_line_MHz": 0.904}, "Sr": {"Vzz_1e21_V_per_m2": 3.36, "asymmetry": 0.0, "isotope": "87Sr", "quadrupole_coupling_size_MHz": 24.8, "highest_NQR_line_MHz": 4.13}, "I": {"Vzz_1e21_V_per_m2": 2.72, "asymmetry": 0.0, "isotope": "127I", "quadrupole_coupling_size_MHz": 45.2, "highest_NQR_line_MHz": 13.6}, "Cl": {"Vzz_1e21_V_per_m2": -1.12, "asymmetry": 0.17, "Vzz_axis": "along c", "isotope": "35Cl", "quadrupole_coupling_size_MHz": 2.2, "highest_NQR_line_MHz": 1.11}}}, "ground_state": {"method": "r²SCAN+rVV10", "program": "dft", "energy_above_hull_meV_per_atom": 45, "magnetic_order": "none"}, "notes_on_the_results": {"notes": ["By Löwdin's projections, Cl's p orbital along the axis of Vzz holds 1.88 electrons, and the two across it 1.85 each on average. These counts move charge from anions to cations, so they compare only between sites with like neighbours, and to about 0.03 electron. In our tests an imbalance of under 0.2 electron followed the gradient poorly."]}, "run_times": {"this_property": ["r²SCAN+rVV10 single point with electric field gradients (7 atoms, 147 k-points): 27 s on 4 vCPUs (Intel Xeon).", "r²SCAN+rVV10 single point (7 atoms, 147 k-points): 31 s on 4 vCPUs (Intel Xeon).", "Together these used 3.9 vCPU-minutes."]}}